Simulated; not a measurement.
{"formula": "LiClO4·H2O", "space_group": "C2/c", "property": "electric field gradients and quadrupole couplings", "method": {"name": "r²SCAN", "program": "dft", "known_error": "In our tests on 74 crystals, 83 quadrupole couplings of various elements lay typically 10% from the measured ones, and within 25% four times in five, though small ones can be far off."}, "notes": ["The gradients are for atoms at rest. Vzz is the tensor's principal value of largest size. A coupling is the size of eQVzz/h, for the isotope's tabulated quadrupole moment Q (Stone, IAEA, INDC(NDS)-0833, 2021). A site's number counts its element's sites in the structure's order.", "Our tests had no ²H. Where water or a CH₃, NH₃ or NH₄ group turns, a measured coupling is an average, and can be far smaller.", "The remaining notes are on the crystal's structure and ground state.", "The gap in r²SCAN is typically 20 to 30% too narrow, by our tests."], "caution": "Some of these results are doubtful; see the notes after them.", "values": {"sites": {"Li1": {"Vzz_1e21_V_per_m2": -0.179, "asymmetry": 0.36, "isotope": "7Li", "quadrupole_coupling_size_MHz": 0.173, "highest_NQR_line_MHz": 0.088}, "Li2": {"Vzz_1e21_V_per_m2": -0.16, "asymmetry": 0.21, "isotope": "7Li", "quadrupole_coupling_size_MHz": 0.155, "highest_NQR_line_MHz": 0.078}, "H1": {"Vzz_1e21_V_per_m2": 3.9, "asymmetry": 0.09, "isotope": "2H", "quadrupole_coupling_size_MHz": 0.269, "highest_NQR_line_MHz": 0.208}, "H2": {"Vzz_1e21_V_per_m2": 3.9, "asymmetry": 0.1, "isotope": "2H", "quadrupole_coupling_size_MHz": 0.269, "highest_NQR_line_MHz": 0.209}, "Cl": {"Vzz_1e21_V_per_m2": -0.75, "asymmetry": 0.25, "Vzz_axis": "at 37° to its shortest bond (to O)", "isotope": "35Cl", "quadrupole_coupling_size_MHz": 1.48, "highest_NQR_line_MHz": 0.746}, "O1": {"Vzz_1e21_V_per_m2": 19.7, "asymmetry": 0.01, "isotope": "17O", "quadrupole_coupling_size_MHz": 12.2, "highest_NQR_line_MHz": 3.65}, "O2": {"Vzz_1e21_V_per_m2": 19.9, "asymmetry": 0.06, "isotope": "17O", "quadrupole_coupling_size_MHz": 12.3, "highest_NQR_line_MHz": 3.69}, "O3": {"Vzz_1e21_V_per_m2": -13.9, "asymmetry": 0.83, "isotope": "17O", "quadrupole_coupling_size_MHz": 8.59, "highest_NQR_line_MHz": 2.33}, "O4": {"Vzz_1e21_V_per_m2": 19.9, "asymmetry": 0.08, "isotope": "17O", "quadrupole_coupling_size_MHz": 12.3, "highest_NQR_line_MHz": 3.69}, "O5": {"Vzz_1e21_V_per_m2": 19.7, "asymmetry": 0.04, "isotope": "17O", "quadrupole_coupling_size_MHz": 12.2, "highest_NQR_line_MHz": 3.65}}}, "structure": {"cell": {"a": 14.254, "b": 5.308, "c": 10.291, "beta": 111.58}, "sites": [["Li", "4c", 0.25, 0.25, 0], ["Li", "4e", 0, 0.5709, 0.25], ["H", "8f", 0.0986, 0.4515, 0.0168], ["H", "8f", 0.1409, 0.3573, 0.439], ["Cl", "8f", 0.1297, 0.0497, 0.2086], ["O", "8f", 0.0669, 0.1689, 0.6566], ["O", "8f", 0.0697, 0.2767, 0.163], ["O", "8f", 0.1214, 0.4675, 0.9391], ["O", "8f", 0.1707, 0.0454, 0.3604], ["O", "8f", 0.2106, 0.0504, 0.1563]], "relaxed_in": "r²SCAN", "starting_structure": "a calculated one from the Materials Project"}, "ground_state": {"method": "r²SCAN", "program": "dft", "energy_above_hull_meV_per_atom": 34, "magnetic_order": "none"}, "notes_on_the_results": {"notes": ["By Löwdin's projections, Cl's p orbital along the axis of Vzz holds 1.00 electrons, and the two across it 1.00 each on average. These counts move charge from anions to cations, so they compare only between sites with like neighbours, and to about 0.03 electron. In our tests an imbalance of under 0.2 electron followed the gradient poorly.", "Where the asymmetry is near 1, Vzz's sign and axis say little."]}, "run_times": {"this_property": ["r²SCAN single point with electric field gradients (36 atoms, 120 k-points): 9 s on 16 vCPUs (AMD EPYC).", "r²SCAN single point (36 atoms, 120 k-points): 14 s on 16 vCPUs (AMD EPYC).", "Together these used 6.1 vCPU-minutes."]}}